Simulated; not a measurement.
{"material": "amorphous SiO₂/largely crystalline HfO₂ with an oxide layer of 75% Tl and 25% Sc", "family": "dipole layers between amorphous silica and largely crystalline hafnia", "design": {"dopant": "Sc", "codopant": "Tl", "share": 75}, "added_cations_1e14_per_cm2": {"Sc": 1.81, "Tl": 5.44}, "method": "Learned potentials made this structure. NEP89 quenched the two films, and PET-MAD relaxed them, and then, with every mass set to 25 u, melted the middle of the stack at 5000 K, held it at 3200 K for 4.5 ps, cooled it to 1400 K in 9 ps and then to 100 K, and relaxed it. r²SCAN at 500 eV (PAW, Γ point, dipole correction) then relaxed it for up to 12 steps, towards 0.12 eV/Å. Atoms tagged 0 stayed where the potentials put them, and those tagged 2 moved as one body. The undoped stacks' and crystalline oxides' values were calculated beforehand in the DFT code, with the same PAW files. A threshold shift is the vacuum step of a blank, which is the same stack with a layer of HfO₂, less this stack's.", "check_against_measurements": "This method missed its check: for six elements, differences between mean shifts were 0.32 V off, where 0.25 was allowed and predicting no change gives 0.44. That supports a large change's direction, and not its size. The other quantities are unchecked. Measured with Sc alone, in other stacks: −0.05 V for a whole film of its oxide, with fixed charge taken out (Adachi et al., ECS Transactions 11(4), 157, 2007). No measured shift was compared for Tl.", "limits": "There is no silicon channel, gate metal or fixed charge, and the layer was put at the interface by hand. The potentials have no explicit long-range electrostatics. PET-MAD's energies favour large dipoles more than r²SCAN's do, so it probably exaggerates differences between layers. The slab's free faces can set its gap. The melt's height is fixed by an assumed volume for each oxide, which the added thickness mostly repeats.", "note": "This is one small glass. Its step scatters from glass to glass by 0.6 to 1.2 V, depending on the layer, so only the mean of many is a prediction. A state's shares are as the DFT code divides it among the atoms, and another division would give other shares.", "zero_of_the_shifts": "The blank only adds HfO₂ to HfO₂, which should shift nothing, yet its vacuum step lies 0.26 ± 0.05 V from that of the stack with no layer, for an unknown cause. So the zero of these shifts is unsure by about that much, and those from the blank were mostly more negative than the measured ones.", "threshold_shift_of_all_cells_V": {"mean": -1.043, "standard_error": 0.072, "cells": 125, "mean_from_the_stack_with_no_layer": -0.776}, "r2SCAN": {"vacuum_step_hafnia_less_silica_eV": -0.723, "slab_gap_eV": 2.277, "highest_filled_state_shares": {"O": 0.5, "Si": 0.01, "Hf": 0.03, "Tl": 0.46, "Sc": 0.0}, "lowest_empty_state_shares": {"O": 0.26, "Si": 0.01, "Hf": 0.02, "Tl": 0.69, "Sc": 0.02}, "threshold_shift_V": -0.921, "largest_force_left_eV_per_angstrom": 0.096, "dopants": {"Sc": {"effective_coordination_number": 4.69, "oxygen_bond_angstrom": 2.077, "share_of_its_oxygens_on_Si": 0.11, "share_of_its_oxygens_on_Hf": 0.89}, "Tl": {"effective_coordination_number": 2.92, "oxygen_bond_angstrom": 2.493, "share_of_its_oxygens_on_Si": 0.33, "share_of_its_oxygens_on_Hf": 0.67}}, "Si_O_Si_bridges": 46, "oxygens_on_one_Si": 4, "O_O_bonds": 0}, "structure_from_the_learned_potentials": {"cell_angstrom": [10.5, 10.5, 29.0], "elements": "O Si Si O O Si Si O O Si O O Si O O O O O Si O O O O O O O O O Si O O Si O O O Si Si O O O Si O O O Si O O Si O O Si Si Si O Si O O O O Si O O Si Si Si O Si Si O O O O O O Hf O Hf Hf O O O O Hf Hf O Hf O O O O O O Hf Hf O O Hf Hf O O Hf O O Hf Hf O O O O Hf Hf O O Hf O O Hf O O O O O Hf O O Hf O Hf O Hf O O O O Hf O O O Hf O O O O Hf O Tl Sc O O O Tl Tl Tl Tl O O Tl Sc", "tags": "01110100000101101000111101010101000000001111011110100011100101011101100111221122212122111222121122112212222111121121112212121211122222121122112111111111111111", "positions_angstrom": [[0.079, 10.281, 7.694], [6.107, 4.001, 13.359], [6.988, 5.672, 10.993], [1.023, 3.641, 9.814], [1.404, 2.57, 7.49], [6.879, 3.314, 9.175], [5.028, 10.358, 7.058], [2.867, 2.865, 5.38], [10.083, 4.404, 7.713], [9.795, 4.608, 6.102], [2.537, 8.238, 8.462], [7.216, 4.652, 12.258], [1.362, 2.436, 5.868], [9.106, 8.938, 11.861], [4.668, 0.566, 11.088], [9.0, 10.304, 5.535], [7.997, 6.926, 10.714], [5.268, 10.115, 8.637], [1.043, 3.939, 8.29], [8.203, 4.44, 5.751], [8.674, 9.137, 9.243], [5.616, 6.448, 11.42], [0.076, 2.518, 11.794], [0.724, 8.829, 10.292], [4.459, 1.349, 6.754], [0.884, 9.824, 12.856], [0.972, 0.906, 5.478], [4.303, 8.441, 10.397], [0.024, 10.211, 6.056], [2.915, 2.509, 11.205], [4.045, 9.175, 6.525], [4.577, 2.234, 11.117], [6.815, 3.069, 7.534], [0.403, 8.743, 5.535], [2.076, 5.134, 7.895], [9.358, 0.05, 8.746], [3.682, 5.298, 8.117], [0.218, 3.483, 5.341], [10.279, 6.094, 5.652], [7.656, 1.917, 5.415], [4.226, 6.856, 10.73], [0.563, 7.215, 12.421], [5.48, 5.321, 14.115], [5.111, 3.047, 12.418], [0.621, 7.326, 6.275], [3.95, 5.655, 9.676], [8.269, 2.865, 9.905], [5.234, 9.776, 10.22], [6.657, 9.306, 10.848], [2.228, 7.192, 6.064], [0.243, 8.765, 11.88], [4.264, 2.882, 6.226], [7.805, 0.562, 6.28], [8.265, 0.832, 7.825], [9.163, 1.983, 10.996], [5.502, 2.653, 9.835], [6.797, 4.902, 9.58], [6.435, 10.212, 6.276], [4.238, 3.925, 7.483], [1.559, 6.212, 11.644], [4.31, 6.599, 7.363], [1.262, 6.388, 10.056], [3.308, 7.849, 7.073], [1.439, 3.259, 11.294], [1.136, 7.749, 9.145], [9.858, 0.882, 10.004], [7.058, 3.302, 5.963], [8.091, 8.566, 10.645], [3.093, 6.744, 11.897], [5.545, 3.432, 5.346], [0.199, 7.421, 7.86], [8.169, 1.468, 12.101], [7.157, 7.236, 19.846], [4.636, 5.554, 18.129], [4.318, 3.781, 22.133], [0.436, 3.784, 23.607], [6.107, 9.063, 19.576], [3.345, 7.283, 18.331], [5.734, 5.536, 21.65], [3.204, 5.531, 21.845], [2.878, 0.28, 23.655], [7.104, 2.519, 17.553], [6.982, 2.03, 23.233], [0.748, 5.525, 19.5], [8.455, 5.532, 21.845], [6.983, 9.03, 23.233], [9.999, 2.515, 17.828], [2.173, 2.057, 17.846], [7.226, 5.521, 17.711], [8.127, 7.28, 23.657], [5.687, 3.784, 23.605], [5.731, 2.034, 21.648], [3.373, 3.785, 18.282], [1.733, 9.029, 23.235], [1.82, 3.766, 19.699], [7.118, 8.575, 17.664], [1.733, 5.53, 23.235], [4.319, 7.282, 22.134], [1.856, 0.282, 19.63], [9.778, 5.531, 18.02], [1.732, 2.03, 23.233], [0.437, 0.284, 23.606], [6.527, 3.054, 14.612], [9.57, 3.781, 22.133], [9.569, 7.283, 22.133], [0.436, 7.286, 23.609], [0.482, 2.035, 21.65], [9.79, 3.799, 20.008], [9.921, 0.278, 19.961], [8.545, 7.214, 18.351], [5.996, 5.526, 19.602], [3.205, 9.03, 21.845], [2.177, 5.547, 17.904], [8.56, 3.856, 18.328], [8.128, 0.28, 23.656], [4.584, 3.804, 19.973], [5.67, 1.959, 16.18], [7.154, 3.798, 19.803], [2.877, 7.278, 23.658], [3.204, 2.033, 21.844], [4.583, 7.257, 19.988], [8.454, 9.032, 21.845], [3.367, 0.3, 18.266], [2.879, 3.78, 23.658], [9.802, 7.27, 20.013], [9.568, 0.282, 22.132], [4.702, 1.971, 18.138], [6.087, 1.984, 19.578], [7.106, 0.287, 19.435], [4.318, 0.282, 22.132], [5.686, 0.286, 23.606], [0.484, 5.536, 21.651], [8.455, 2.032, 21.843], [5.686, 7.284, 23.608], [0.651, 9.066, 19.472], [0.483, 9.034, 21.649], [4.143, 0.337, 16.282], [4.621, 7.286, 16.181], [6.983, 5.53, 23.235], [5.733, 9.034, 21.65], [1.84, 7.3, 19.719], [4.354, 3.715, 16.341], [8.129, 3.78, 23.657], [0.657, 2.004, 19.478], [9.994, 8.543, 17.835], [0.902, 2.666, 15.839], [5.434, 5.414, 16.227], [2.175, 9.001, 17.829], [4.6, 0.297, 20.018], [6.615, 0.254, 15.668], [0.873, 8.32, 15.792], [9.047, 0.608, 13.97], [4.969, 7.64, 13.705], [8.671, 0.243, 17.299], [4.643, 9.077, 18.187], [1.537, 4.667, 12.124], [2.901, 0.326, 13.522], [5.542, 9.225, 16.379]]}, "structure_after_r2SCAN": {"cell_angstrom": [10.5, 10.5, 29.0], "elements": "O Si Si O O Si Si O O Si O O Si O O O O O Si O O O O O O O O O Si O O Si O O O Si Si O O O Si O O O Si O O Si O O Si Si Si O Si O O O O Si O O Si Si Si O Si Si O O O O O O Hf O Hf Hf O O O O Hf Hf O Hf O O O O O O Hf Hf O O Hf Hf O O Hf O O Hf Hf O O O O Hf Hf O O Hf O O Hf O O O O O Hf O O Hf O Hf O Hf O O O O Hf O O O Hf O O O O Hf O Tl Sc O O O Tl Tl Tl Tl O O Tl Sc", "tags": "01110100000101101000111101010101000000001111011110100011100101011101100111221122212122111222121122112212222111121121112212121211122222121122112111111111111111", "positions_angstrom": [[0.079, 10.281, 7.694], [6.333, 3.919, 13.259], [7.032, 5.674, 10.918], [1.108, 3.627, 9.806], [1.404, 2.57, 7.49], [6.894, 3.318, 9.166], [5.028, 10.358, 7.058], [2.867, 2.865, 5.38], [10.083, 4.404, 7.713], [9.795, 4.608, 6.102], [2.537, 8.238, 8.462], [7.352, 4.6, 12.108], [1.362, 2.436, 5.868], [9.115, 8.931, 11.852], [4.686, 0.549, 11.083], [9.0, 10.304, 5.535], [8.022, 6.935, 10.652], [5.268, 10.115, 8.637], [1.043, 3.939, 8.29], [8.203, 4.44, 5.751], [8.685, 9.14, 9.228], [5.651, 6.4, 11.397], [0.096, 2.53, 11.758], [0.729, 8.823, 10.292], [4.459, 1.349, 6.754], [0.918, 9.811, 12.848], [0.972, 0.906, 5.478], [4.329, 8.415, 10.39], [0.024, 10.211, 6.056], [2.971, 2.522, 11.263], [4.045, 9.175, 6.525], [4.628, 2.215, 11.134], [6.815, 3.069, 7.534], [0.403, 8.743, 5.535], [2.076, 5.134, 7.895], [9.358, 0.05, 8.746], [3.682, 5.298, 8.117], [0.218, 3.483, 5.341], [10.279, 6.094, 5.652], [7.656, 1.917, 5.415], [4.256, 6.831, 10.734], [0.562, 7.205, 12.41], [5.733, 5.224, 14.04], [5.233, 2.978, 12.434], [0.621, 7.326, 6.275], [3.955, 5.64, 9.673], [8.29, 2.866, 9.871], [5.247, 9.757, 10.216], [6.676, 9.304, 10.829], [2.228, 7.192, 6.064], [0.243, 8.761, 11.885], [4.264, 2.882, 6.226], [7.805, 0.562, 6.28], [8.265, 0.832, 7.825], [9.175, 1.986, 10.976], [5.524, 2.662, 9.84], [6.817, 4.92, 9.497], [6.435, 10.212, 6.276], [4.238, 3.925, 7.483], [1.564, 6.211, 11.634], [4.31, 6.599, 7.363], [1.261, 6.379, 10.046], [3.308, 7.849, 7.073], [1.48, 3.256, 11.298], [1.138, 7.746, 9.148], [9.875, 0.888, 9.988], [7.058, 3.302, 5.963], [8.112, 8.571, 10.635], [3.103, 6.722, 11.879], [5.545, 3.432, 5.346], [0.199, 7.421, 7.86], [8.195, 1.474, 12.086], [7.85, 7.046, 19.688], [5.297, 5.342, 17.997], [5.016, 3.59, 21.969], [1.134, 3.593, 23.443], [6.798, 8.88, 19.42], [4.05, 7.101, 18.175], [6.431, 5.345, 21.486], [3.901, 5.34, 21.681], [3.575, 0.089, 23.492], [7.738, 2.367, 17.353], [7.679, 1.839, 23.069], [1.416, 5.348, 19.334], [9.153, 5.34, 21.681], [7.68, 8.838, 23.07], [10.663, 2.334, 17.651], [2.826, 1.864, 17.715], [7.884, 5.34, 17.546], [8.825, 7.088, 23.493], [6.384, 3.593, 23.441], [6.428, 1.843, 21.484], [4.032, 3.59, 18.176], [2.43, 8.838, 23.071], [2.487, 3.587, 19.555], [7.79, 8.375, 17.482], [2.43, 5.339, 23.072], [5.017, 7.09, 21.97], [2.534, 0.086, 19.494], [10.45, 5.333, 17.834], [2.43, 1.839, 23.069], [1.134, 0.093, 23.443], [6.953, 3.003, 14.452], [10.267, 3.59, 21.969], [10.266, 7.092, 21.97], [1.133, 7.094, 23.445], [1.179, 1.844, 21.486], [10.465, 3.609, 19.834], [10.598, 0.081, 19.77], [9.212, 7.013, 18.18], [6.686, 5.335, 19.448], [3.902, 8.839, 21.681], [2.836, 5.365, 17.742], [9.225, 3.663, 18.153], [8.825, 0.089, 23.492], [5.277, 3.608, 19.826], [6.247, 1.786, 16.041], [7.839, 3.609, 19.644], [3.575, 7.087, 23.494], [3.902, 1.842, 21.68], [5.283, 7.075, 19.818], [9.152, 8.84, 21.681], [4.035, 0.115, 18.134], [3.576, 3.589, 23.495], [10.485, 7.071, 19.838], [10.266, 0.091, 21.968], [5.357, 1.79, 18.0], [6.767, 1.797, 19.422], [7.783, 0.105, 19.23], [5.015, 0.091, 21.968], [6.383, 0.094, 23.442], [1.181, 5.344, 21.487], [9.152, 1.841, 21.679], [6.383, 7.093, 23.445], [1.339, 8.871, 19.31], [1.18, 8.843, 21.485], [4.807, 0.162, 16.146], [5.243, 7.121, 16.135], [7.68, 5.339, 23.071], [6.43, 8.843, 21.486], [2.529, 7.115, 19.556], [4.924, 3.528, 16.227], [8.826, 3.589, 23.494], [1.317, 1.812, 19.311], [10.692, 8.306, 17.652], [1.63, 2.834, 15.754], [6.037, 5.205, 16.096], [2.854, 8.819, 17.675], [5.292, 0.118, 19.865], [7.261, 0.119, 15.491], [1.573, 7.925, 15.727], [9.308, 1.202, 14.04], [4.891, 7.521, 13.756], [9.408, 0.041, 17.096], [5.33, 8.918, 18.047], [1.545, 4.667, 12.121], [2.928, 0.24, 13.505], [6.227, 9.066, 16.242]]}, "run_times": ["melt and quench of 2 cells with the learned potential PET-MAD, 64 runs (158 atoms): 2,250 to 5,019 s each on 4 vCPUs (AMD EPYC, Intel Xeon).", "r²SCAN relaxation, 125 runs (158 atoms): 89 to 966 s each on 16 vCPUs (AMD EPYC, Intel Xeon).", "HSE06 single point, 4 runs (158 atoms): 521 to 695 s each on 16 vCPUs (AMD EPYC, Intel Xeon)."]}